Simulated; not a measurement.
{"formula": "Ca2AgZn5", "space_group": "Cmcm", "property": "electric field gradients and quadrupole couplings", "method": {"name": "r²SCAN", "program": "dft", "known_error": "In our tests on 74 crystals, 83 quadrupole couplings of various elements lay typically 10% from the measured ones, and within 25% four times in five, though small ones can be far off."}, "notes": ["The gradients are for atoms at rest. Vzz is the tensor's principal value of largest size. A coupling is the size of eQVzz/h, for the isotope's tabulated quadrupole moment Q (Stone, IAEA, INDC(NDS)-0833, 2021). A site's number counts its element's sites in the structure's order."], "caution": "Some of these results are doubtful; see the notes after them.", "structure": {"cell": {"a": 4.341, "b": 16.172, "c": 9.057}, "sites": [["Ca", "4a", 0, 0, 0], ["Ca", "4c", 0, 0.1996, 0.25], ["Ag", "4c", 0, 0.5568, 0.25], ["Zn", "4c", 0, 0.3956, 0.25], ["Zn", "8f", 0, 0.1842, 0.6114], ["Zn", "8f", 0, 0.3436, 0.518]], "relaxed_in": "r²SCAN", "starting_structure": "a calculated one from the Alexandria database"}, "values": {"sites": {"Ca1": {"Vzz_1e21_V_per_m2": -1.44, "asymmetry": 0.75, "isotope": "43Ca", "quadrupole_coupling_size_MHz": 1.42, "highest_NQR_line_MHz": 0.286}, "Ca2": {"Vzz_1e21_V_per_m2": -1.27, "asymmetry": 0.06, "isotope": "43Ca", "quadrupole_coupling_size_MHz": 1.26, "highest_NQR_line_MHz": 0.269}, "Ag": {"Vzz_1e21_V_per_m2": 10.8, "asymmetry": 0.63}, "Zn1": {"Vzz_1e21_V_per_m2": 2.01, "asymmetry": 0.72, "Vzz_axis": "along a", "isotope": "67Zn", "quadrupole_coupling_size_MHz": 5.92, "highest_NQR_line_MHz": 1.64}, "Zn2": {"Vzz_1e21_V_per_m2": 3.55, "asymmetry": 0.28, "Vzz_axis": "towards a neighbouring Zn", "isotope": "67Zn", "quadrupole_coupling_size_MHz": 10.5, "highest_NQR_line_MHz": 3.09}, "Zn3": {"Vzz_1e21_V_per_m2": 2.96, "asymmetry": 0.39, "Vzz_axis": "towards a neighbouring Zn", "isotope": "67Zn", "quadrupole_coupling_size_MHz": 8.73, "highest_NQR_line_MHz": 2.55}}}, "ground_state": {"method": "r²SCAN", "program": "dft", "energy_above_hull_meV_per_atom": 23, "magnetic_order": "none"}, "notes_on_the_results": {"notes": ["At Zn1, a coarser mesh of k-points changes the gradient by 7%.", "At Ca1, Ca2 and Ag, a coarser mesh of k-points may change the gradient by up to a quarter, or by 0.04 × 10²¹ V/m² where it is small."]}, "run_times": {"this_property": ["r²SCAN single point with electric field gradients, 2 runs (16 atoms): 21 s (270 k-points) and 35 s (600 k-points) on 16 vCPUs (AMD EPYC)."]}}